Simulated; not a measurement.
{"formula": "TaNb14Ge", "space_group": "P4/mmm", "property": "plasma frequency and Fermi velocity", "method": {"name": "r²SCAN", "program": "The DFT code and BoltzTraP2 26.3.1", "known_error": "In our tests on 28 metals, its plasma frequencies missed the measured ones by 13% in the median and were mostly too high, most of all in the magnets Fe and FeSn, at 1.7 and 2.6 times the measured."}, "notes": ["BoltzTraP2 interpolated the bands from 196 irreducible k-points. The sums over the Fermi surface are at 300 K, without spin–orbit coupling. The plasma frequency is Drude's, unscreened. All electrons are taken to have one mean free path λ, which isn't calculated. Correlations that make electrons heavier are left out."], "values": {"plasma_frequency_eV": 5.43, "rms_fermi_velocity_1e5_m_per_s": 4.1, "resistivity_times_mean_free_path_1e-16_ohm_m2": 7.29, "lowest_plasma_frequency_eV": 5.38, "highest_plasma_frequency_eV": 5.51, "resistivity_times_mean_free_path_along_best_axis_1e-16_ohm_m2": 7.01, "resistivity_times_mean_free_path_along_worst_axis_1e-16_ohm_m2": 7.43}, "structure": {"cell": {"a": 6.586, "c": 6.594}, "sites": [["Ta", "1a", 0, 0, 0], ["Nb", "1b", 0, 0, 0.5], ["Nb", "1d", 0.5, 0.5, 0.5], ["Nb", "2e", 0, 0.5, 0.5], ["Nb", "2f", 0, 0.5, 0], ["Nb", "8r", 0.2492, 0.2492, 0.2516], ["Ge", "1c", 0.5, 0.5, 0]], "relaxed_in": "r²SCAN", "starting_structure": "a calculated one from the Alexandria database"}, "ground_state": {"method": "r²SCAN", "program": "dft", "energy_above_hull_meV_per_atom": 47, "magnetic_order": "none"}, "notes_on_the_results": {"notes": ["The plasma frequency is 5.38 eV in the ab plane and 5.51 along c, with a root mean square of 5.43. On their own k-mesh, these sums have 1.20 states per eV and atom at the Fermi level.", "The resistivity times λ is 7.43 × 10⁻¹⁶ Ω m² in the ab plane and 7.01 along c, with a harmonic mean of 7.29."]}, "run_times": {"this_property": ["r²SCAN single point with band energies, 5 runs (16 atoms, 150 k-points): from 10 s (bands at 196 k-points) to 29 s (bands at 80 k-points) on 16 vCPUs, summing to 1.7 min.", "BoltzTraP2, band interpolation and Boltzmann transport, 3 runs (16 atoms, 14 bands): from 5 s (36 irreducible k-points) to 7 s (196 irreducible k-points) on 4 vCPUs (AMD EPYC), summing to 18 s.", "Together these used 29 vCPU-minutes."]}}